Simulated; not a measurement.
{"material": "amorphous Hf₂Ta₂O₉ on GaN", "family": "amorphous insulators on GaN and silicon carbide", "design": {"channel": "GaN", "host": "Hf", "guest": "Ta", "share": 0.5, "nitrogen": 0}, "what": "one periodic stack of amorphous Hf₂Ta₂O₉ and GaN(0001), with two interfaces", "formula": "Ga120Hf16Ta16H18N120O81", "method": "Quenched from the melt with the learned potential PET-MAD, and partly relaxed in r²SCAN with the channel's inner planes held. The barriers use this stack's line-up, HSE06 edges for the channel, and dielectric-dependent PBE0 edges for the vibrating glass. The channel is two mirrored halves, whose backs are capped with hydrogen and face each other across a gap.", "check_against_measurements": {"summary": "Barriers for holes were compared with 18 photoemission values from three groups, mostly of simple oxides on GaN. A change of insulator within one group's values was 0.63 eV off, against 1.03 eV for predicting no change, but among the metal oxides alone it was hardly better than predicting no change. Barriers for electrons failed the same check (1.6 eV off, no better than no change), and oxynitrides, the interface's own dipole and the other properties are unchecked.", "properties": {"barrier for holes": {"bar": "missed, with an error in a change of 0.63 eV, where 0.5 was allowed and predicting no change gives 1.03", "least_change_taken_as_resolved": "0.65 eV"}}, "failed": {"barrier for electrons": "an error in a change of 1.63 eV, against a bar of 0.50 and 1.60 for predicting no change"}}, "known_limit": "Against 12 measured cases on GaN and SiC, ten of this method's conduction edges were within about 0.8 eV, as often high as low. MgO's was about 3 eV too low, and that of an oxide of Al and Ti 1.5 eV too high. So a change in the barrier for electrons between insulators was no better than predicting none.", "caveats": ["By our own rule, a cell is partly crystallised if its cations' strongest Bragg peak is over half a perfect crystal's. Glassy ones have 0.15 to 0.4 of it, and some lie between.", "The hybrid's gaps of these glasses can miss those of real films by about 2 eV either way. Silica's is 9.9 eV against a measured 8.9 (Afanas'ev and Stesmans, 2000), and MgO's barriers on GaN are 2.3 eV for holes and 0.1 for electrons, against a measured 1.2 and 2.8 (Supardan and colleagues, 2019)."], "against_photoemission": "This very pair wasn't compared. In the check's HfO₂ on GaN, the barrier for holes is 0.31 eV above the median of 2 series of measurements (whose values span 1.3 eV). In the check's Ta₂O₅ on GaN, the insulator's conduction edge over the channel's valence edge is 0.78 eV above one group's measured value, and the barrier for holes is 0.44 eV above one group's measured value. This design may miss by another amount.", "quench_ps": 14.1, "partly_crystallised": false, "strongest_bragg_peak_of_the_cations": 0.229, "barriers_ev": {"electrons": 1.422, "holes": 1.299}, "r2scan_gap_at_one_k_point_ev": 2.124, "largest_force_left_ev_angstrom": 0.248, "structure_from_learned_potential": {"lattice_angstrom": [[9.567, 5.524, 0.0], [-9.567, 5.524, 0.0], [0.0, 0.0, 46.543]], "sites_fractional": [["Ga", 0.9985, 0.4969, 0.6021], ["Ga", 0.1598, 0.8299, 0.6006], ["Ga", 0.9931, 0.9978, 0.6029], ["Ga", 0.1674, 0.3281, 0.6011], ["Ga", 0.3312, 0.6628, 0.6026], ["Ga", 0.3282, 0.1637, 0.6028], ["Ga", 0.5003, 0.4975, 0.6009], ["Ga", 0.664, 0.8341, 0.6015], ["Ga", 0.4903, 0.9927, 0.6019], ["Ga", 0.657, 0.3224, 0.6058], ["Ga", 0.8313, 0.6609, 0.6047], ["Ga", 0.8345, 0.1679, 0.5995], ["N", 0.1648, 0.6644, 0.5889], ["N", 0.326, 0.9975, 0.588], ["N", 0.1615, 0.1608, 0.5886], ["N", 0.3334, 0.4977, 0.5886], ["N", 0.4945, 0.8282, 0.5888], ["N", 0.4968, 0.3274, 0.589], ["N", 0.669, 0.668, 0.5896], ["N", 0.8296, 0.9984, 0.5872], ["N", 0.6606, 0.1614, 0.5898], ["N", 0.8272, 0.4915, 0.5907], ["N", 0.9913, 0.829, 0.5894], ["N", 0.0038, 0.3354, 0.588], ["Ga", 0.1668, 0.6664, 0.5468], ["Ga", 0.3324, 0.0002, 0.5466], ["Ga", 0.1661, 0.1655, 0.5468], ["Ga", 0.3336, 0.4999, 0.5467], ["Ga", 0.4993, 0.8327, 0.5468], ["Ga", 0.4998, 0.3318, 0.5472], ["Ga", 0.668, 0.6674, 0.5472], ["Ga", 0.8332, 0.9996, 0.5462], ["Ga", 0.6653, 0.1665, 0.5473], ["Ga", 0.8319, 0.4986, 0.5478], ["Ga", 0.9981, 0.8328, 0.5472], ["Ga", 0.0011, 0.3341, 0.5463], ["N", 0.0, 0.5, 0.5333], ["N", 0.1667, 0.8333, 0.5333], ["N", 0.0, 0.0, 0.5333], ["N", 0.1667, 0.3333, 0.5333], ["N", 0.3333, 0.6667, 0.5333], ["N", 0.3333, 0.1667, 0.5333], ["N", 0.5, 0.5, 0.5333], ["N", 0.6667, 0.8333, 0.5333], ["N", 0.5, 0.0, 0.5333], ["N", 0.6667, 0.3333, 0.5333], ["N", 0.8333, 0.6667, 0.5333], ["N", 0.8333, 0.1667, 0.5333], ["Ga", 0.0, 0.5, 0.4912], ["Ga", 0.1667, 0.8333, 0.4912], ["Ga", 0.0, 0.0, 0.4912], ["Ga", 0.1667, 0.3333, 0.4912], ["Ga", 0.3333, 0.6667, 0.4912], ["Ga", 0.3333, 0.1667, 0.4912], ["Ga", 0.5, 0.5, 0.4912], ["Ga", 0.6667, 0.8333, 0.4912], ["Ga", 0.5, 0.0, 0.4912], ["Ga", 0.6667, 0.3333, 0.4912], ["Ga", 0.8333, 0.6667, 0.4912], ["Ga", 0.8333, 0.1667, 0.4912], ["N", 0.1667, 0.6667, 0.4775], ["N", 0.3333, 1.0, 0.4775], ["N", 0.1667, 0.1667, 0.4775], ["N", 0.3333, 0.5, 0.4775], ["N", 0.5, 0.8333, 0.4775], ["N", 0.5, 0.3333, 0.4775], ["N", 0.6667, 0.6667, 0.4775], ["N", 0.8333, 1.0, 0.4775], ["N", 0.6667, 0.1667, 0.4775], ["N", 0.8333, 0.5, 0.4775], ["N", 0.0, 0.8333, 0.4775], ["N", 1.0, 0.3333, 0.4775], ["Ga", 0.1667, 0.6667, 0.4354], ["Ga", 0.3333, 1.0, 0.4354], ["Ga", 0.1667, 0.1667, 0.4354], ["Ga", 0.3333, 0.5, 0.4354], ["Ga", 0.5, 0.8333, 0.4354], ["Ga", 0.5, 0.3333, 0.4354], ["Ga", 0.6667, 0.6667, 0.4354], ["Ga", 0.8333, 1.0, 0.4354], ["Ga", 0.6667, 0.1667, 0.4354], ["Ga", 0.8333, 0.5, 0.4354], ["Ga", 0.0, 0.8333, 0.4354], ["Ga", 1.0, 0.3333, 0.4354], ["N", 0.0, 0.5, 0.4217], ["N", 0.1667, 0.8333, 0.4217], ["N", 0.0, 0.0, 0.4217], ["N", 0.1667, 0.3333, 0.4217], ["N", 0.3333, 0.6667, 0.4217], ["N", 0.3333, 0.1667, 0.4217], ["N", 0.5, 0.5, 0.4217], ["N", 0.6667, 0.8333, 0.4217], ["N", 0.5, 0.0, 0.4217], ["N", 0.6667, 0.3333, 0.4217], ["N", 0.8333, 0.6667, 0.4217], ["N", 0.8333, 0.1667, 0.4217], ["Ga", 0.0, 0.5, 0.3796], ["Ga", 0.1667, 0.8333, 0.3796], ["Ga", 0.0, 0.0, 0.3796], ["Ga", 0.1667, 0.3333, 0.3796], ["Ga", 0.3333, 0.6667, 0.3796], ["Ga", 0.3333, 0.1667, 0.3796], ["Ga", 0.5, 0.5, 0.3796], ["Ga", 0.6667, 0.8333, 0.3796], ["Ga", 0.5, 0.0, 0.3796], ["Ga", 0.6667, 0.3333, 0.3796], ["Ga", 0.8333, 0.6667, 0.3796], ["Ga", 0.8333, 0.1667, 0.3796], ["N", 0.1667, 0.6667, 0.3659], ["N", 0.3333, 1.0, 0.3659], ["N", 0.1667, 0.1667, 0.3659], ["N", 0.3333, 0.5, 0.3659], ["N", 0.5, 0.8333, 0.3659], ["N", 0.5, 0.3333, 0.3659], ["N", 0.6667, 0.6667, 0.3659], ["N", 0.8333, 1.0, 0.3659], ["N", 0.6667, 0.1667, 0.3659], ["N", 0.8333, 0.5, 0.3659], ["N", 0.0, 0.8333, 0.3659], ["N", 1.0, 0.3333, 0.3659], ["H", 0.3333, 1.0, 0.344], ["H", 0.1667, 0.1667, 0.344], ["H", 0.3333, 0.5, 0.344], ["H", 0.5, 0.8333, 0.344], ["H", 0.6667, 0.6667, 0.344], ["H", 0.6667, 0.1667, 0.344], ["H", 0.8333, 0.5, 0.344], ["H", 0.0, 0.8333, 0.344], ["H", 1.0, 0.3333, 0.344], ["Ga", 0.0007, 0.4995, 0.0008], ["Ga", 0.1711, 0.8347, 0.9979], ["Ga", 0.0033, 0.0028, 0.9996], ["Ga", 0.1686, 0.3341, 0.0012], ["Ga", 0.331, 0.6647, 0.0014], ["Ga", 0.3358, 0.1673, 0.0017], ["Ga", 0.4941, 0.4985, 0.0012], ["Ga", 0.6654, 0.8354, 0.0002], ["Ga", 0.4998, 0.9994, 0.0004], ["Ga", 0.6675, 0.3352, 0.0006], ["Ga", 0.8326, 0.6654, 0.0021], ["Ga", 0.8348, 0.1692, 0.996], ["N", 0.1654, 0.6684, 0.0139], ["N", 0.3329, 0.999, 0.0139], ["N", 0.1682, 0.1676, 0.015], ["N", 0.3313, 0.4996, 0.0155], ["N", 0.4982, 0.8322, 0.014], ["N", 0.5018, 0.3359, 0.0142], ["N", 0.6649, 0.6666, 0.0142], ["N", 0.8349, 0.0037, 0.0121], ["N", 0.6702, 0.1679, 0.0132], ["N", 0.8338, 0.5, 0.0149], ["N", 0.0028, 0.8341, 0.0124], ["N", 0.999, 0.3307, 0.013], ["Ga", 0.1664, 0.6673, 0.0556], ["Ga", 0.333, 0.9993, 0.0557], ["Ga", 0.1668, 0.1669, 0.0561], ["Ga", 0.333, 0.4998, 0.0566], ["Ga", 0.4998, 0.8332, 0.0558], ["Ga", 0.5006, 0.3339, 0.056], ["Ga", 0.6662, 0.6667, 0.0559], ["Ga", 0.8339, 0.0016, 0.0548], ["Ga", 0.6681, 0.1669, 0.0552], ["Ga", 0.8333, 0.4997, 0.0562], ["Ga", 0.0014, 0.8341, 0.0551], ["Ga", 0.9992, 0.3321, 0.0552], ["N", 0.0, 0.5, 0.0696], ["N", 0.1667, 0.8333, 0.0696], ["N", 0.0, 0.0, 0.0696], ["N", 0.1667, 0.3333, 0.0696], ["N", 0.3333, 0.6667, 0.0696], ["N", 0.3333, 0.1667, 0.0696], ["N", 0.5, 0.5, 0.0696], ["N", 0.6667, 0.8333, 0.0696], ["N", 0.5, 0.0, 0.0696], ["N", 0.6667, 0.3333, 0.0696], ["N", 0.8333, 0.6667, 0.0696], ["N", 0.8333, 0.1667, 0.0696], ["Ga", 0.0, 0.5, 0.1116], ["Ga", 0.1667, 0.8333, 0.1116], ["Ga", 0.0, 0.0, 0.1116], ["Ga", 0.1667, 0.3333, 0.1116], ["Ga", 0.3333, 0.6667, 0.1116], ["Ga", 0.3333, 0.1667, 0.1116], ["Ga", 0.5, 0.5, 0.1116], ["Ga", 0.6667, 0.8333, 0.1116], ["Ga", 0.5, 0.0, 0.1116], ["Ga", 0.6667, 0.3333, 0.1116], ["Ga", 0.8333, 0.6667, 0.1116], ["Ga", 0.8333, 0.1667, 0.1116], ["N", 0.1667, 0.6667, 0.1254], ["N", 0.3333, 1.0, 0.1254], ["N", 0.1667, 0.1667, 0.1254], ["N", 0.3333, 0.5, 0.1254], ["N", 0.5, 0.8333, 0.1254], ["N", 0.5, 0.3333, 0.1254], ["N", 0.6667, 0.6667, 0.1254], ["N", 0.8333, 1.0, 0.1254], ["N", 0.6667, 0.1667, 0.1254], ["N", 0.8333, 0.5, 0.1254], ["N", 0.0, 0.8333, 0.1254], ["N", 1.0, 0.3333, 0.1254], ["Ga", 0.1667, 0.6667, 0.1674], ["Ga", 0.3333, 1.0, 0.1674], ["Ga", 0.1667, 0.1667, 0.1674], ["Ga", 0.3333, 0.5, 0.1674], ["Ga", 0.5, 0.8333, 0.1674], ["Ga", 0.5, 0.3333, 0.1674], ["Ga", 0.6667, 0.6667, 0.1674], ["Ga", 0.8333, 1.0, 0.1674], ["Ga", 0.6667, 0.1667, 0.1674], ["Ga", 0.8333, 0.5, 0.1674], ["Ga", 0.0, 0.8333, 0.1674], ["Ga", 1.0, 0.3333, 0.1674], ["N", 0.0, 0.5, 0.1812], ["N", 0.1667, 0.8333, 0.1812], ["N", 0.0, 0.0, 0.1812], ["N", 0.1667, 0.3333, 0.1812], ["N", 0.3333, 0.6667, 0.1812], ["N", 0.3333, 0.1667, 0.1812], ["N", 0.5, 0.5, 0.1812], ["N", 0.6667, 0.8333, 0.1812], ["N", 0.5, 0.0, 0.1812], ["N", 0.6667, 0.3333, 0.1812], ["N", 0.8333, 0.6667, 0.1812], ["N", 0.8333, 0.1667, 0.1812], ["Ga", 0.0, 0.5, 0.2232], ["Ga", 0.1667, 0.8333, 0.2232], ["Ga", 0.0, 0.0, 0.2232], ["Ga", 0.1667, 0.3333, 0.2232], ["Ga", 0.3333, 0.6667, 0.2232], ["Ga", 0.3333, 0.1667, 0.2232], ["Ga", 0.5, 0.5, 0.2232], ["Ga", 0.6667, 0.8333, 0.2232], ["Ga", 0.5, 0.0, 0.2232], ["Ga", 0.6667, 0.3333, 0.2232], ["Ga", 0.8333, 0.6667, 0.2232], ["Ga", 0.8333, 0.1667, 0.2232], ["N", 0.1667, 0.6667, 0.237], ["N", 0.3333, 1.0, 0.237], ["N", 0.1667, 0.1667, 0.237], ["N", 0.3333, 0.5, 0.237], ["N", 0.5, 0.8333, 0.237], ["N", 0.5, 0.3333, 0.237], ["N", 0.6667, 0.6667, 0.237], ["N", 0.8333, 1.0, 0.237], ["N", 0.6667, 0.1667, 0.237], ["N", 0.8333, 0.5, 0.237], ["N", 0.0, 0.8333, 0.237], ["N", 1.0, 0.3333, 0.237], ["H", 0.3333, 1.0, 0.2589], ["H", 0.1667, 0.1667, 0.2589], ["H", 0.3333, 0.5, 0.2589], ["H", 0.5, 0.8333, 0.2589], ["H", 0.6667, 0.6667, 0.2589], ["H", 0.6667, 0.1667, 0.2589], ["H", 0.8333, 0.5, 0.2589], ["H", 0.0, 0.8333, 0.2589], ["H", 1.0, 0.3333, 0.2589], ["Hf", 0.6432, 0.8279, 0.83], ["O", 0.3057, 0.1492, 0.6424], ["O", 0.0255, 0.6534, 0.9152], ["O", 0.1311, 0.8183, 0.6402], ["O", 0.4964, 0.6294, 0.914], ["Hf", 0.2576, 0.2409, 0.6783], ["Ta", 0.3833, 0.1262, 0.8806], ["O", 0.2037, 0.84, 0.9579], ["O", 0.0511, 0.8293, 0.8157], ["O", 0.6343, 0.3069, 0.6465], ["O", 0.2866, 0.0207, 0.8416], ["O", 0.4016, 0.9338, 0.7786], ["Ta", 0.9547, 0.2845, 0.9204], ["O", 0.0667, 0.0966, 0.8468], ["O", 0.6625, 0.6217, 0.6933], ["O", 0.2663, 0.6707, 0.7534], ["Ta", 0.5161, 0.5509, 0.7224], ["O", 0.0081, 0.1508, 0.787], ["O", 0.1053, 0.639, 0.8574], ["O", 0.9882, 0.8081, 0.8714], ["O", 0.5391, 0.2176, 0.7912], ["O", 0.8351, 0.6223, 0.6457], ["O", 0.4491, 0.3728, 0.6912], ["O", 0.2621, 0.901, 0.8895], ["O", 0.4724, 0.7352, 0.8583], ["Ta", 0.0045, 0.9463, 0.7121], ["O", 0.2674, 0.5769, 0.8092], ["O", 0.8165, 0.8893, 0.8046], ["O", 0.3044, 0.6304, 0.9628], ["O", 0.4304, 0.9655, 0.6394], ["O", 0.6677, 0.8749, 0.6405], ["Hf", 0.6282, 0.1602, 0.9364], ["Ta", 0.6387, 0.3181, 0.7594], ["Ta", 0.8133, 0.022, 0.6591], ["O", 0.0675, 0.3518, 0.7539], ["Hf", 0.2629, 0.6035, 0.8505], ["O", 0.2112, 0.4183, 0.8618], ["Ta", 0.3142, 0.5164, 0.934], ["O", 0.2227, 0.126, 0.787], ["O", 0.0427, 0.0326, 0.9612], ["Hf", 0.5638, 0.8285, 0.8963], ["O", 0.1864, 0.3318, 0.6416], ["Hf", 0.7318, 0.1357, 0.8572], ["O", 0.3628, 0.2665, 0.8652], ["O", 0.9075, 0.2375, 0.8811], ["Hf", 0.1703, 0.2379, 0.8772], ["O", 0.6782, 0.3404, 0.9609], ["O", 0.6674, 0.8245, 0.9611], ["Hf", 0.4505, 0.0422, 0.816], ["Hf", 0.1817, 0.2414, 0.7609], ["Hf", 0.0374, 0.6775, 0.6733], ["O", 0.5118, 0.0104, 0.9618], ["Hf", 0.6548, 0.6645, 0.9426], ["O", 0.8629, 0.1849, 0.6382], ["Ta", 0.1953, 0.1727, 0.9408], ["O", 0.9338, 0.9133, 0.75], ["O", 0.4435, 0.1133, 0.6872], ["O", 0.6225, 0.7203, 0.7413], ["O", 0.2287, 0.8189, 0.6879], ["O", 0.4992, 0.1941, 0.9119], ["Hf", 0.0474, 0.0141, 0.8099], ["O", 0.6133, 0.0239, 0.9033], ["Ta", 0.6391, 0.2202, 0.6869], ["O", 0.5481, 0.1481, 0.8563], ["Ta", 0.3587, 0.751, 0.7873], ["O", 0.3362, 0.4311, 0.7469], ["Ta", 0.2079, 0.7746, 0.9216], ["O", 0.036, 0.1695, 0.9141], ["O", 0.39, 0.5958, 0.7048], ["O", 0.1255, 0.4522, 0.918], ["O", 0.0249, 0.5028, 0.6427], ["O", 0.3004, 0.351, 0.9155], ["Ta", 0.1687, 0.4801, 0.6613], ["O", 0.2148, 0.0938, 0.9047], ["O", 0.8327, 0.1818, 0.9543], ["O", 0.6952, 0.6856, 0.8494], ["O", 0.5976, 0.9887, 0.824], ["O", 0.8054, 0.3354, 0.9142], ["O", 0.9663, 0.767, 0.7004], ["O", 0.8704, 0.9777, 0.6961], ["O", 0.7406, 0.5729, 0.9072], ["O", 0.7515, 0.4207, 0.6919], ["O", 0.8078, 0.6412, 0.9622], ["Ta", 0.3002, 0.9737, 0.6638], ["O", 0.105, 0.5502, 0.6942], ["Hf", 0.2069, 0.5069, 0.7281], ["O", 0.3059, 0.8137, 0.8255], ["O", 0.8229, 0.3809, 0.7686], ["Ta", 0.6615, 0.499, 0.6659], ["O", 0.7548, 0.0674, 0.7613], ["O", 0.8365, 0.2331, 0.8219], ["O", 0.5395, 0.5004, 0.6389], ["O", 0.3325, 0.7113, 0.9084], ["O", 0.9585, 0.0036, 0.6415], ["Hf", 0.8877, 0.2415, 0.7813], ["Ta", 0.1444, 0.8208, 0.8478], ["O", 0.1601, 0.0232, 0.6832], ["O", 0.7276, 0.9494, 0.8642], ["O", 0.3139, 0.6269, 0.6426], ["Hf", 0.8469, 0.5042, 0.9382], ["O", 0.5901, 0.448, 0.7472], ["O", 0.3388, 0.1798, 0.9625], ["O", 0.1517, 0.1461, 0.7235], ["O", 0.9822, 0.4901, 0.962], ["O", 0.1678, 0.3566, 0.6927], ["O", 0.5438, 0.7766, 0.7895], ["Hf", 0.7478, 0.8883, 0.7645], ["O", 0.7481, 0.8178, 0.907], ["Ta", 0.8022, 0.7216, 0.8816], ["O", 0.4786, 0.516, 0.9614], ["O", 0.7143, 0.1066, 0.6827], ["O", 0.618, 0.2051, 0.7283], ["O", 0.1888, 0.336, 0.9614]]}, "structure_after_r2scan": {"lattice_angstrom": [[9.567, 5.524, 0.0], [-9.567, 5.524, 0.0], [0.0, 0.0, 46.543]], "sites_fractional": [["Ga", 0.0068, 0.5016, 0.6039], ["Ga", 0.1642, 0.8337, 0.6009], ["Ga", 0.9993, 0.006, 0.6039], ["Ga", 0.1721, 0.3343, 0.602], ["Ga", 0.3364, 0.667, 0.6025], ["Ga", 0.3305, 0.1654, 0.6031], ["Ga", 0.5028, 0.4993, 0.6014], ["Ga", 0.6681, 0.8372, 0.6017], ["Ga", 0.494, 0.9961, 0.6019], ["Ga", 0.6613, 0.3256, 0.6055], ["Ga", 0.8361, 0.6654, 0.6037], ["Ga", 0.8364, 0.1713, 0.5998], ["N", 0.1693, 0.6685, 0.5888], ["N", 0.3296, 0.0004, 0.5879], ["N", 0.1661, 0.1667, 0.5888], ["N", 0.3378, 0.501, 0.5883], ["N", 0.5001, 0.8329, 0.5887], ["N", 0.4997, 0.3293, 0.5892], ["N", 0.6718, 0.6703, 0.5896], ["N", 0.8345, 0.0023, 0.5877], ["N", 0.6631, 0.1644, 0.5894], ["N", 0.8334, 0.4952, 0.5912], ["N", 0.9958, 0.8355, 0.5897], ["N", 0.007, 0.3384, 0.5886], ["Ga", 0.1672, 0.6667, 0.547], ["Ga", 0.3329, 0.0006, 0.5466], ["Ga", 0.1666, 0.1664, 0.5471], ["Ga", 0.3339, 0.5001, 0.5468], ["Ga", 0.4998, 0.8333, 0.5469], ["Ga", 0.4999, 0.3319, 0.5473], ["Ga", 0.6679, 0.6676, 0.5473], ["Ga", 0.8339, 0.0, 0.5465], ["Ga", 0.6655, 0.1667, 0.5472], ["Ga", 0.8331, 0.4987, 0.5481], ["Ga", 0.9988, 0.834, 0.5474], ["Ga", 0.0018, 0.3349, 0.5468], ["N", 0.0, 0.5, 0.5333], ["N", 0.1667, 0.8333, 0.5333], ["N", 0.0, 0.0, 0.5333], ["N", 0.1667, 0.3333, 0.5333], ["N", 0.3333, 0.6667, 0.5333], ["N", 0.3333, 0.1667, 0.5333], ["N", 0.5, 0.5, 0.5333], ["N", 0.6667, 0.8333, 0.5333], ["N", 0.5, 0.0, 0.5333], ["N", 0.6667, 0.3333, 0.5333], ["N", 0.8333, 0.6667, 0.5333], ["N", 0.8333, 0.1667, 0.5333], ["Ga", 0.0, 0.5, 0.4912], ["Ga", 0.1667, 0.8333, 0.4912], ["Ga", 0.0, 0.0, 0.4912], ["Ga", 0.1667, 0.3333, 0.4912], ["Ga", 0.3333, 0.6667, 0.4912], ["Ga", 0.3333, 0.1667, 0.4912], ["Ga", 0.5, 0.5, 0.4912], ["Ga", 0.6667, 0.8333, 0.4912], ["Ga", 0.5, 0.0, 0.4912], ["Ga", 0.6667, 0.3333, 0.4912], ["Ga", 0.8333, 0.6667, 0.4912], ["Ga", 0.8333, 0.1667, 0.4912], ["N", 0.1667, 0.6667, 0.4775], ["N", 0.3333, 1.0, 0.4775], ["N", 0.1667, 0.1667, 0.4775], ["N", 0.3333, 0.5, 0.4775], ["N", 0.5, 0.8333, 0.4775], ["N", 0.5, 0.3333, 0.4775], ["N", 0.6667, 0.6667, 0.4775], ["N", 0.8333, 1.0, 0.4775], ["N", 0.6667, 0.1667, 0.4775], ["N", 0.8333, 0.5, 0.4775], ["N", 0.0, 0.8333, 0.4775], ["N", 1.0, 0.3333, 0.4775], ["Ga", 0.1667, 0.6667, 0.4354], ["Ga", 0.3333, 1.0, 0.4354], ["Ga", 0.1667, 0.1667, 0.4354], ["Ga", 0.3333, 0.5, 0.4354], ["Ga", 0.5, 0.8333, 0.4354], ["Ga", 0.5, 0.3333, 0.4354], ["Ga", 0.6667, 0.6667, 0.4354], ["Ga", 0.8333, 1.0, 0.4354], ["Ga", 0.6667, 0.1667, 0.4354], ["Ga", 0.8333, 0.5, 0.4354], ["Ga", 0.0, 0.8333, 0.4354], ["Ga", 1.0, 0.3333, 0.4354], ["N", 0.0, 0.5, 0.4217], ["N", 0.1667, 0.8333, 0.4217], ["N", 0.0, 0.0, 0.4217], ["N", 0.1667, 0.3333, 0.4217], ["N", 0.3333, 0.6667, 0.4217], ["N", 0.3333, 0.1667, 0.4217], ["N", 0.5, 0.5, 0.4217], ["N", 0.6667, 0.8333, 0.4217], ["N", 0.5, 0.0, 0.4217], ["N", 0.6667, 0.3333, 0.4217], ["N", 0.8333, 0.6667, 0.4217], ["N", 0.8333, 0.1667, 0.4217], ["Ga", 0.0, 0.5, 0.3796], ["Ga", 0.1667, 0.8333, 0.3796], ["Ga", 0.0, 0.0, 0.3796], ["Ga", 0.1667, 0.3333, 0.3796], ["Ga", 0.3333, 0.6667, 0.3796], ["Ga", 0.3333, 0.1667, 0.3796], ["Ga", 0.5, 0.5, 0.3796], ["Ga", 0.6667, 0.8333, 0.3796], ["Ga", 0.5, 0.0, 0.3796], ["Ga", 0.6667, 0.3333, 0.3796], ["Ga", 0.8333, 0.6667, 0.3796], ["Ga", 0.8333, 0.1667, 0.3796], ["N", 0.1667, 0.6667, 0.3659], ["N", 0.3333, 1.0, 0.3659], ["N", 0.1667, 0.1667, 0.3659], ["N", 0.3333, 0.5, 0.3659], ["N", 0.5, 0.8333, 0.3659], ["N", 0.5, 0.3333, 0.3659], ["N", 0.6667, 0.6667, 0.3659], ["N", 0.8333, 1.0, 0.3659], ["N", 0.6667, 0.1667, 0.3659], ["N", 0.8333, 0.5, 0.3659], ["N", 0.0, 0.8333, 0.3659], ["N", 1.0, 0.3333, 0.3659], ["H", 0.3333, 1.0, 0.344], ["H", 0.1667, 0.1667, 0.344], ["H", 0.3333, 0.5, 0.344], ["H", 0.5, 0.8333, 0.344], ["H", 0.6667, 0.6667, 0.344], ["H", 0.6667, 0.1667, 0.344], ["H", 0.8333, 0.5, 0.344], ["H", 0.0, 0.8333, 0.344], ["H", 1.0, 0.3333, 0.344], ["Ga", 0.0009, 0.4997, 0.0008], ["Ga", 0.1713, 0.8349, 0.9983], ["Ga", 0.0033, 0.0023, 0.9994], ["Ga", 0.1692, 0.3332, 0.0013], ["Ga", 0.3313, 0.6636, 0.0018], ["Ga", 0.3356, 0.167, 0.0014], ["Ga", 0.4952, 0.4985, 0.0011], ["Ga", 0.6658, 0.8348, 0.0003], ["Ga", 0.5001, 0.9996, 0.0001], ["Ga", 0.6678, 0.3349, 0.0003], ["Ga", 0.8321, 0.6648, 0.002], ["Ga", 0.8349, 0.169, 0.9961], ["N", 0.1659, 0.6684, 0.0139], ["N", 0.3337, 0.9994, 0.0139], ["N", 0.1684, 0.1668, 0.0149], ["N", 0.3321, 0.4985, 0.0157], ["N", 0.4986, 0.8324, 0.0139], ["N", 0.502, 0.3352, 0.014], ["N", 0.6653, 0.6665, 0.0143], ["N", 0.8354, 0.0037, 0.0121], ["N", 0.6706, 0.1679, 0.013], ["N", 0.8337, 0.4997, 0.0148], ["N", 0.0025, 0.8336, 0.0124], ["N", 0.9997, 0.3308, 0.0129], ["Ga", 0.1663, 0.6673, 0.0557], ["Ga", 0.3332, 0.9995, 0.0556], ["Ga", 0.1669, 0.1668, 0.0561], ["Ga", 0.3331, 0.4996, 0.0566], ["Ga", 0.4999, 0.8334, 0.0557], ["Ga", 0.5006, 0.3338, 0.0558], ["Ga", 0.6662, 0.6666, 0.0559], ["Ga", 0.834, 0.0016, 0.0547], ["Ga", 0.6681, 0.167, 0.055], ["Ga", 0.8332, 0.4996, 0.0561], ["Ga", 0.0012, 0.8339, 0.0551], ["Ga", 0.9992, 0.3321, 0.0552], ["N", 0.0, 0.5, 0.0696], ["N", 0.1667, 0.8333, 0.0696], ["N", 0.0, 0.0, 0.0696], ["N", 0.1667, 0.3333, 0.0696], ["N", 0.3333, 0.6667, 0.0696], ["N", 0.3333, 0.1667, 0.0696], ["N", 0.5, 0.5, 0.0696], ["N", 0.6667, 0.8333, 0.0696], ["N", 0.5, 0.0, 0.0696], ["N", 0.6667, 0.3333, 0.0696], ["N", 0.8333, 0.6667, 0.0696], ["N", 0.8333, 0.1667, 0.0696], ["Ga", 0.0, 0.5, 0.1116], ["Ga", 0.1667, 0.8333, 0.1116], ["Ga", 0.0, 0.0, 0.1116], ["Ga", 0.1667, 0.3333, 0.1116], ["Ga", 0.3333, 0.6667, 0.1116], ["Ga", 0.3333, 0.1667, 0.1116], ["Ga", 0.5, 0.5, 0.1116], ["Ga", 0.6667, 0.8333, 0.1116], ["Ga", 0.5, 0.0, 0.1116], ["Ga", 0.6667, 0.3333, 0.1116], ["Ga", 0.8333, 0.6667, 0.1116], ["Ga", 0.8333, 0.1667, 0.1116], ["N", 0.1667, 0.6667, 0.1254], ["N", 0.3333, 1.0, 0.1254], ["N", 0.1667, 0.1667, 0.1254], ["N", 0.3333, 0.5, 0.1254], ["N", 0.5, 0.8333, 0.1254], ["N", 0.5, 0.3333, 0.1254], ["N", 0.6667, 0.6667, 0.1254], ["N", 0.8333, 1.0, 0.1254], ["N", 0.6667, 0.1667, 0.1254], ["N", 0.8333, 0.5, 0.1254], ["N", 0.0, 0.8333, 0.1254], ["N", 1.0, 0.3333, 0.1254], ["Ga", 0.1667, 0.6667, 0.1674], ["Ga", 0.3333, 1.0, 0.1674], ["Ga", 0.1667, 0.1667, 0.1674], ["Ga", 0.3333, 0.5, 0.1674], ["Ga", 0.5, 0.8333, 0.1674], ["Ga", 0.5, 0.3333, 0.1674], ["Ga", 0.6667, 0.6667, 0.1674], ["Ga", 0.8333, 1.0, 0.1674], ["Ga", 0.6667, 0.1667, 0.1674], ["Ga", 0.8333, 0.5, 0.1674], ["Ga", 0.0, 0.8333, 0.1674], ["Ga", 1.0, 0.3333, 0.1674], ["N", 0.0, 0.5, 0.1812], ["N", 0.1667, 0.8333, 0.1812], ["N", 0.0, 0.0, 0.1812], ["N", 0.1667, 0.3333, 0.1812], ["N", 0.3333, 0.6667, 0.1812], ["N", 0.3333, 0.1667, 0.1812], ["N", 0.5, 0.5, 0.1812], ["N", 0.6667, 0.8333, 0.1812], ["N", 0.5, 0.0, 0.1812], ["N", 0.6667, 0.3333, 0.1812], ["N", 0.8333, 0.6667, 0.1812], ["N", 0.8333, 0.1667, 0.1812], ["Ga", 0.0, 0.5, 0.2232], ["Ga", 0.1667, 0.8333, 0.2232], ["Ga", 0.0, 0.0, 0.2232], ["Ga", 0.1667, 0.3333, 0.2232], ["Ga", 0.3333, 0.6667, 0.2232], ["Ga", 0.3333, 0.1667, 0.2232], ["Ga", 0.5, 0.5, 0.2232], ["Ga", 0.6667, 0.8333, 0.2232], ["Ga", 0.5, 0.0, 0.2232], ["Ga", 0.6667, 0.3333, 0.2232], ["Ga", 0.8333, 0.6667, 0.2232], ["Ga", 0.8333, 0.1667, 0.2232], ["N", 0.1667, 0.6667, 0.237], ["N", 0.3333, 1.0, 0.237], ["N", 0.1667, 0.1667, 0.237], ["N", 0.3333, 0.5, 0.237], ["N", 0.5, 0.8333, 0.237], ["N", 0.5, 0.3333, 0.237], ["N", 0.6667, 0.6667, 0.237], ["N", 0.8333, 1.0, 0.237], ["N", 0.6667, 0.1667, 0.237], ["N", 0.8333, 0.5, 0.237], ["N", 0.0, 0.8333, 0.237], ["N", 1.0, 0.3333, 0.237], ["H", 0.3333, 1.0, 0.2589], ["H", 0.1667, 0.1667, 0.2589], ["H", 0.3333, 0.5, 0.2589], ["H", 0.5, 0.8333, 0.2589], ["H", 0.6667, 0.6667, 0.2589], ["H", 0.6667, 0.1667, 0.2589], ["H", 0.8333, 0.5, 0.2589], ["H", 0.0, 0.8333, 0.2589], ["H", 1.0, 0.3333, 0.2589], ["Hf", 0.6308, 0.8184, 0.8294], ["O", 0.2994, 0.143, 0.6424], ["O", 0.0267, 0.6544, 0.9153], ["O", 0.1409, 0.8303, 0.6402], ["O", 0.4908, 0.6266, 0.914], ["Hf", 0.2264, 0.2254, 0.6772], ["Ta", 0.3792, 0.1247, 0.879], ["O", 0.2014, 0.8425, 0.9583], ["O", 0.0381, 0.824, 0.8155], ["O", 0.6471, 0.3156, 0.6465], ["O", 0.283, 0.0167, 0.8404], ["O", 0.4026, 0.9318, 0.7768], ["Ta", 0.951, 0.2821, 0.92], ["O", 0.0586, 0.0889, 0.8462], ["O", 0.6434, 0.6004, 0.6927], ["O", 0.2493, 0.6656, 0.7517], ["Ta", 0.489, 0.532, 0.7196], ["O", 0.9969, 0.1519, 0.7882], ["O", 0.1009, 0.6396, 0.8566], ["O", 0.986, 0.8108, 0.8718], ["O", 0.5261, 0.2134, 0.7896], ["O", 0.8499, 0.6368, 0.645], ["O", 0.4075, 0.3553, 0.6933], ["O", 0.2607, 0.9031, 0.8881], ["O", 0.4579, 0.7275, 0.8579], ["Ta", 0.9952, 0.9331, 0.7132], ["O", 0.2564, 0.5694, 0.8067], ["O", 0.8002, 0.8825, 0.8029], ["O", 0.3043, 0.6224, 0.9637], ["O", 0.4402, 0.9742, 0.6395], ["O", 0.6855, 0.8788, 0.6408], ["Hf", 0.6245, 0.1611, 0.9355], ["Ta", 0.6296, 0.3224, 0.7592], ["Ta", 0.8204, 0.0314, 0.6597], ["O", 0.0436, 0.3417, 0.7537], ["Hf", 0.2518, 0.5967, 0.8477], ["O", 0.2001, 0.4134, 0.8606], ["Ta", 0.3105, 0.5107, 0.9343], ["O", 0.2016, 0.1125, 0.7857], ["O", 0.0416, 0.0303, 0.9609], ["Hf", 0.554, 0.8239, 0.8958], ["O", 0.2016, 0.3491, 0.6419], ["Hf", 0.7233, 0.1285, 0.857], ["O", 0.3554, 0.2645, 0.8639], ["O", 0.8994, 0.2301, 0.8809], ["Hf", 0.1637, 0.2342, 0.8761], ["O", 0.6774, 0.34, 0.9605], ["O", 0.6659, 0.8207, 0.9614], ["Hf", 0.4451, 0.0367, 0.8145], ["Hf", 0.1648, 0.2349, 0.7614], ["Hf", 0.0516, 0.6841, 0.6731], ["O", 0.5114, 0.0138, 0.9615], ["Hf", 0.6526, 0.6628, 0.942], ["O", 0.8475, 0.1875, 0.6386], ["Ta", 0.1935, 0.1693, 0.9401], ["O", 0.9091, 0.8915, 0.7497], ["O", 0.4568, 0.1205, 0.6867], ["O", 0.5845, 0.7096, 0.737], ["O", 0.241, 0.8221, 0.6874], ["O", 0.4939, 0.1905, 0.9108], ["Hf", 0.0268, 0.0041, 0.809], ["O", 0.6115, 0.0225, 0.9027], ["Ta", 0.6507, 0.2238, 0.6877], ["O", 0.5435, 0.1463, 0.855], ["Ta", 0.348, 0.7457, 0.7852], ["O", 0.316, 0.4292, 0.7459], ["Ta", 0.2074, 0.7828, 0.9214], ["O", 0.0342, 0.1689, 0.9137], ["O", 0.3518, 0.5725, 0.6983], ["O", 0.1238, 0.45, 0.9179], ["O", 0.0538, 0.5226, 0.6434], ["O", 0.2971, 0.3474, 0.9149], ["Ta", 0.2029, 0.5014, 0.6649], ["O", 0.211, 0.091, 0.9037], ["O", 0.8323, 0.1821, 0.9542], ["O", 0.6872, 0.6817, 0.8491], ["O", 0.5886, 0.9812, 0.8234], ["O", 0.8043, 0.3366, 0.914], ["O", 0.9663, 0.7568, 0.7009], ["O", 0.8635, 0.9611, 0.6952], ["O", 0.7407, 0.5755, 0.9069], ["O", 0.7564, 0.4249, 0.6925], ["O", 0.805, 0.6395, 0.9622], ["Ta", 0.3088, 0.9809, 0.664], ["O", 0.0991, 0.5507, 0.6951], ["Hf", 0.18, 0.4942, 0.7288], ["O", 0.2949, 0.8081, 0.8226], ["O", 0.8095, 0.3806, 0.7704], ["Ta", 0.6824, 0.507, 0.6641], ["O", 0.74, 0.0534, 0.7611], ["O", 0.8254, 0.2271, 0.8217], ["O", 0.5495, 0.4989, 0.6388], ["O", 0.3357, 0.7231, 0.9109], ["O", 0.9851, 0.0423, 0.6429], ["Hf", 0.8679, 0.2308, 0.7809], ["Ta", 0.1362, 0.8202, 0.8472], ["O", 0.1626, 0.0161, 0.6859], ["O", 0.7175, 0.9408, 0.8632], ["O", 0.3381, 0.6399, 0.6415], ["Hf", 0.8475, 0.5061, 0.9378], ["O", 0.5739, 0.4485, 0.7457], ["O", 0.3363, 0.1766, 0.9621], ["O", 0.1241, 0.1323, 0.7251], ["O", 0.9805, 0.4919, 0.9621], ["O", 0.1354, 0.337, 0.6922], ["O", 0.5306, 0.7643, 0.7888], ["Hf", 0.7216, 0.8701, 0.7624], ["O", 0.7412, 0.8165, 0.9065], ["Ta", 0.7975, 0.7228, 0.8811], ["O", 0.4806, 0.5126, 0.9613], ["O", 0.7285, 0.1107, 0.686], ["O", 0.6221, 0.2109, 0.7287], ["O", 0.1895, 0.3324, 0.9615]]}, "definitions": "The barrier for holes is the channel's valence edge less the insulator's, and that for electrons is the insulator's conduction edge less the channel's. By our own rule, the glass's valence edge passes over one filled level for every 20 anions, which in oxides usually puts it 0.2 to 0.7 eV under the highest, and with nitrogen can put it further. Its conduction edge passes over up to as many empty levels that are spread over fewer than ten atoms.", "run_times": ["r²SCAN and HSE06 on the channel's crystal (4 atoms): 11 s on 16 vCPUs (Intel Xeon).", "melt, quench and vibrations of the glass with PET-MAD, 6 runs (104 atoms): 1,534 to 1,599 s each on 4 vCPUs (AMD EPYC).", "r²SCAN relaxation of the glass in the DFT code, 6 runs (104 atoms): 231 to 659 s each on 16 vCPUs (AMD EPYC, Intel Xeon).", "levels of the glass in the DFT code, once with HSE06 and twice with dielectric-dependent PBE0, 6 runs (104 atoms): 315 to 992 s each on 16 vCPUs (AMD EPYC, Intel Xeon).", "melt and quench of the insulator on the channel with PET-MAD, 10 runs (281 atoms): 698 to 1,864 s each on 16 vCPUs (AMD EPYC, Intel Xeon).", "r²SCAN relaxation of the stack in the DFT code, 10 runs (371 atoms): 415 to 706 s each on 16 vCPUs (AMD EPYC, Intel Xeon)."]}